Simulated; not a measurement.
{"title": "HBr turning NH₂ into NH₃, on bare GaN(10-10) (after 2 HBr)", "sort": "an anion's removal by an acid", "process": "chemical etching, by neutral molecules or atoms in a vacuum, with no ions, light or solvent", "equation": "*Ga + *NH₂ + HBr(g) → *Ga–Br + NH₃(g)", "notation": "A star marks an atom that is bound to the rest of the solid, a dot a dangling bond, and (g) one molecule or atom in the gas. A cation is written with every halogen that touches it, shared ones included, and without its other anions, so that isn't its valence.", "surface": "bare GaN(10-10). The surface had already been through *Ga + *N + HBr(g) → *Ga–Br + *N–H. Then came *Ga + *NH + HBr(g) → *Ga–Br + *NH–H. Each earlier step gave the lowest such product that a search found, whatever its barrier.", "molecules": ["HBr, hydrogen bromide"], "series": [{"series": "A molecule parts over two of the surface's atoms (the etchant: HBr; the proton's relay: none; the earlier steps: 2 × HBr on one anion; the atoms to which its halves are drawn: a cation and NH₂)", "what_changes": "the surface and its site", "here": "bare GaN(10-10); Ga and NH₂"}, {"series": "A molecule parts over two of the surface's atoms (the etchant: HX; the proton's relay: none; the surface: bare GaN(10-10); the earlier steps: 2 × HX on one N; the atoms to which its halves are drawn: Ga and NH₂)", "what_changes": "the halogen X", "here": "Br"}], "method": {"slab": "The slab was cut from the bulk crystal, with 4 bilayers and a bare, relaxed back. The lowest 2 are held. For this record DFT relaxed all but the 48 held atoms of the slab's 100 (Ga₄₈N₄₈H₂Br₂), in a periodic cell of 10.85 by 10.35 Å at 118° (0.99 nm²) that is 25 Å high. The cell's sides and the held atoms' places were set beforehand, with our DFT code, another plane-wave PAW code.", "dft": "Plane-wave PAW DFT in VASP 6.6.1, with a cutoff of 500 eV, the Γ point alone, Gaussian smearing of 0.01 eV and a dipole correction. Each gas is one molecule in a box, at the same cutoff. The PAW datasets are VASP's Br_GW, Ga_d, H_GW and N_GW_new, whose projectors are applied in real space on slabs. Structures were converged on r²SCAN+rVV10's own forces, to 0.03 eV/Å unless a doubt says otherwise, by our optimiser, in which a learned potential only chooses the next point. Each energy is then a single point from a fresh start, with its total moment held at a whole number. Where a closed shell on a slab had orbitals that polarise easily, or a narrow gap, a start with opposed moments was tried too, and a triplet if that won, if the gap was narrow or, in r²SCAN+rVV10, if one atom had filled and empty levels close together. A molecule with a small gap was tried at other total moments. Other methods began from r²SCAN+rVV10's moments, and on a slab kept an open shell's total. The lowest state is given, and that search can miss a lower one. The values in HSE06-D3(BJ), rev-vdW-DF2 and RPBE are such single points on r²SCAN+rVV10's structures, and not those methods' own minima or saddles. RPBE has no dispersion term, so can put a state that dispersion binds, as it does a large adsorbed molecule, far too high. Short launches in RPBE start each run, seed its spins, and print the charges of r²SCAN+rVV10's orbitals, which they then hold still. Their energies and forces, of which VASP can warn, aren't used. HSE06's exact exchange is on VASP's coarser grid (PRECFOCK = Fast), which by an estimate puts about 1% of such cases off by 0.02 to 0.05 eV, or over 10% of a small value.", "search": "Paths were searched with the potential PET-MAD (PET-MAD-S 1.6, learned from r²SCAN without spin), with D3(BJ) added. From 4 choices of reacting atoms it relaxed 240 poses with the bonds half made, tried to climb from 4 of them to saddles, and drove the bonds from 78 other starts, and found 0 paths. The choices were of these sorts: over two bonded atoms; over two atoms that aren't bonded. A path, or another reaction altogether, may exist. Beside those counts, a second search from 24 new starts, with another learned potential, offered DFT no further path. The lowest product was also sought by a second search, from new starts.", "zero_point_terms": "They are harmonic, from the vibrations of 13 atoms at and around the reacting bonds, with all the others held. DFT's are from central differences of 0.03 Å, which soften the turning of an X–H, so that a free H₂'s or HF's reads up to about 200i cm⁻¹. "}, "known_errors": ["This sort of step hasn't been checked against measurements. Where 17 saddles from the same search were set against experiments, mostly for small molecules on silicon and metals, r²SCAN+rVV10's energy from the gas was off by 0.38 eV on average (70% of their mean size), and too low in 16. These checks, and any counts of repeated searches, are from calculations in our DFT code, another code. The quickest 26 of 28 steps that were searched afresh in both codes had the same sort of outcome, though in one a search found only a part of the path. Their r²SCAN+rVV10 barriers and other energies differed by a mean 0.018 eV (under 2%), and by at most 0.05 eV but for two reaction energies (0.13 and 0.28 eV), whose searches probably found different products. The other 2 weren't compared.", "In a random 44 steps with a whole barrier, a harder search from another seed moved that by a mean 0.04 eV (3%), and lowered no highest saddle by over 0.05 eV, but in two it found only a barrier 0.3 or 0.5 eV (5 or 48%) higher. Of eight with a partial or stray path, it lowered one by 1.05 eV (75% of those barriers' mean). Of 11 with no barrier, it gave a saddle in one. ", "Energies are electronic ones, extrapolated to no smearing, with no zero-point, thermal or entropy terms and no spin–orbit coupling. They hold for this slab and coverage, and the slab's size wasn't varied for this case.", "A surface that earlier steps prepared may not be in its lowest form. "], "reacting_bonds": {"mechanism_searched": "The molecule's Br goes to Ga. Its H goes to NH₂, which leaves as NH₃.", "where_the_product's_search_began": "over two bonded atoms", "bonds_to_form": ["Ga76–Br101", "N91–H102"], "bonds_to_break": ["Br101–H102"], "bonds_free_to_break_or_stay": ["N91–Ga74", "N91–Ga76"]}, "outcome": "No path for this step was found, so the barrier is unknown. The search ended thus: “The search with the potential found no path.” The product is the lowest that a separate search with the potential found, relaxed by DFT.", "values": [{"quantity": "barrier", "definition": "No path was found.", "eV": null}, {"quantity": "reaction energy", "definition": "The energy of the products apart less that of the reactants apart. It's negative where the step releases energy.", "eV": {"r²SCAN+rVV10": 0.33, "HSE06-D3(BJ)": 0.22, "rev-vdW-DF2": 0.25, "RPBE": 0.36}, "agreement": "The slab's 3 methods with dispersion agree on the sign, and span 0.11 eV, or 33% of r²SCAN+rVV10's value. RPBE, without dispersion, has the same sign as r²SCAN+rVV10.", "zero_point_term_to_add_eV": {"r²SCAN+rVV10": 0.04}}], "states": {"about": "All of these are r²SCAN+rVV10's, unless a key names another method. An atom's number is its place in the cell, and a bonded neighbour is any atom within about 1.3 times the sum of the covalent radii, which at a saddle can be a mere contact. Stiff vibrations are the harmonic ones above 1300 cm⁻¹, of the atoms around the reacting bonds alone. A slab's gap and edges are those of the whole thin slab at its k-points, surface states and underside included, so they aren't the material's own. Where a molecule has no bound empty level, its LUMO is a state of its box. The dipole is the whole cell's, and is positive where its positive end is on top. Bader's charges are from VASP's smooth valence density, in basins that critic2 found, and in tests lay up to 0.23 e from those of our DFT code (about 6% of Si's, and 10% of H's). ", "in_order": [{"state": "the surface before the step", "is": "a minimum", "lengths_Å": {"N91–Ga74": 1.94, "N91–Ga76": 1.94}, "stiff_vibrations_per_cm": [1568, 3264, 3460], "bonded_neighbours_Å": {"Ga74": "N96 1.87, N91 1.94, N80 1.95, N67 1.98", "Ga76": "N93 1.87, N91 1.94, N82 1.95, N69 1.98", "N91": "H98 1.02, H100 1.03, Ga76 1.94, Ga74 1.94"}, "bader_charges_e": {"Ga74": 1.64, "Ga76": 1.64, "N91": -1.44}, "gap_eV": {"r²SCAN+rVV10": 2.04, "HSE06-D3(BJ)": 2.95}, "band_edges_from_the_vacuum_eV": {"r²SCAN+rVV10": {"highest_filled": -6.61, "lowest_empty": -4.57}, "HSE06-D3(BJ)": {"highest_filled": -7.12, "lowest_empty": -4.17}}, "dipole_e_Å": -0.4}, {"state": "the arriving gas", "is": "a molecule of HBr", "lengths_Å": {"Br101–H102": 1.42}, "stiff_vibrations_per_cm": [2650], "bonded_neighbours_Å": {"Br101": "H102 1.42", "H102": "Br101 1.42"}, "bader_charges_e": {"Br101": -0.13, "H102": 0.13}, "homo_lumo_gap_eV": {"r²SCAN+rVV10": 6.77, "HSE06-D3(BJ)": 7.31}}, {"state": "the surface after the step", "is": "a minimum", "lengths_Å": {"Ga76–Br101": 2.42}, "bonded_neighbours_Å": {"Ga74": "N96 1.86, N80 1.91, N67 1.95, Br101 2.45", "Ga76": "N93 1.85, N82 1.94, N69 1.96, Br101 2.42", "Br101": "Ga76 2.42, Ga74 2.45"}, "bader_charges_e": {"Ga74": 1.56, "Ga76": 1.56, "Br101": -0.51}, "gap_eV": {"r²SCAN+rVV10": 1.89, "HSE06-D3(BJ)": 2.78}, "band_edges_from_the_vacuum_eV": {"r²SCAN+rVV10": {"highest_filled": -6.52, "lowest_empty": -4.63}, "HSE06-D3(BJ)": {"highest_filled": -7.03, "lowest_empty": -4.25}}, "dipole_e_Å": -0.44, "other_bonds_since_the_reactants": "Ga74–Br101 and Ga89–Br99 formed"}, {"state": "the leaving gas", "is": "a molecule of NH₃", "lengths_Å": {"N91–H102": 1.01}, "stiff_vibrations_per_cm": [1662, 1662, 3443, 3565, 3565], "bonded_neighbours_Å": {"N91": "H102 1.01, H98 1.01, H100 1.01", "H102": "N91 1.01"}, "bader_charges_e": {"N91": -1.2, "H102": 0.39}, "homo_lumo_gap_eV": {"r²SCAN+rVV10": 6.21, "HSE06-D3(BJ)": 6.76}}]}, "structures": {"about": "Positions in Å of the reacting groups and the atoms that hold them, with the vacuum along +z. The minima and saddles are r²SCAN+rVV10's. The slab is periodic in its plane, so two bonded atoms may be printed a cell apart.", "the surface before the step": "N67 -4.63 8.56 12.44; N69 -1.87 10.06 12.44; Ga74 -5.01 9.13 14.29; Ga76 -2.14 10.69 14.29; N80 -5.86 10.89 14.26; N82 -3.15 12.36 14.26; N91 -3.37 9.53 15.26; N93 -0.48 10.81 15.15; N96 -6.02 7.80 15.14; H98 -2.93 8.72 15.67; H100 -3.66 10.07 16.09", "the surface after the step": "N67 -4.62 8.55 12.43; N69 -1.87 10.06 12.45; Ga74 -5.12 9.10 14.23; Ga76 -2.06 10.74 14.27; N80 -5.87 10.86 14.16; N82 -3.16 12.34 14.32; N93 -0.43 10.82 15.14; N96 -6.03 7.76 15.13; Br101 -3.26 9.33 15.82"}, "run_times": ["search for the lowest product with the learned potential PET-MAD and D3(BJ), 3 runs (98 to 102 atoms): 147 to 205 s each on 16 vCPUs (AMD EPYC, Intel Xeon).", "r²SCAN+rVV10 relaxation in VASP, with the learned potential PET-MAD choosing the steps, 3 runs (96 to 98 atoms): 570 to 1,370 s each on 16 vCPUs (AMD EPYC).", "r²SCAN+rVV10 single point in VASP, after a rough start in RPBE, 11 runs (96 to 100 atoms): 285 to 613 s each on 32 vCPUs (AMD EPYC, Intel Xeon).", "r²SCAN+rVV10 relaxation of a molecule in VASP, with the learned potential PET-MAD choosing the steps, 3 runs (2 to 4 atoms): 61 to 80 s each on 8 vCPUs (AMD EPYC).", "r²SCAN+rVV10 single point of a molecule in VASP, after a rough start in RPBE, 3 runs (2 to 4 atoms): 95 to 100 s each on 8 vCPUs (AMD EPYC, Intel Xeon).", "r²SCAN+rVV10 relaxation in VASP, with the learned potential PET-MAD choosing the steps, 8 runs (98 to 100 atoms): 315 to 3,189 s each on 32 vCPUs (AMD EPYC, Intel Xeon).", "relaxations with the learned potential PET-MAD and D3(BJ), 2 runs (98 to 100 atoms): 168 to 245 s each on 8 vCPUs (AMD EPYC).", "search for the step's paths with the learned potential PET-MAD and D3(BJ), 2 runs (102 atoms): 4,596 to 10,384 s each on 16 vCPUs (AMD EPYC).", "starts for a second search with the learned potential PET-MAD and D3(BJ), 2 runs (102 atoms): 153 to 284 s each on 8 vCPUs (AMD EPYC).", "searches for saddles and their ends with a learned potential, and not DFT, 2 runs (102 atoms): 63 to 96 s each on one shared H100.", "first guesses at the step's saddles with the learned potential PET-MAD and D3(BJ) (102 atoms): 166 s on 16 vCPUs (Intel Xeon).", "relaxations with a learned potential, and not DFT (98 atoms): 33 s on one shared H100.", "checks of the proposed structures with the learned potential PET-MAD and D3(BJ) (102 atoms): 34 s on 8 vCPUs (AMD EPYC).", "rev-vdW-DF2 single point of a molecule in VASP, after a rough start in RPBE, 2 runs (2 to 4 atoms): 32 to 33 s each on 8 vCPUs (AMD EPYC).", "RPBE single point of a molecule in VASP, after a rough start in RPBE, 2 runs (2 to 4 atoms): 15 to 18 s each on 8 vCPUs (AMD EPYC).", "HSE06-D3(BJ) single point of a molecule in VASP, after a rough start in RPBE, 2 runs (2 to 4 atoms): 23 to 27 s each on 8 vCPUs (AMD EPYC).", "rev-vdW-DF2 single point in VASP, after a rough start in RPBE, 2 runs (98 to 100 atoms): 1,103 to 1,923 s each on 16 vCPUs (AMD EPYC).", "RPBE single point in VASP, after a rough start in RPBE, 2 runs (98 to 100 atoms): 253 to 261 s each on 16 vCPUs (AMD EPYC).", "HSE06-D3(BJ) single point in VASP, after a rough start in RPBE, 2 runs (98 to 100 atoms): 433 to 461 s each on 32 vCPUs (AMD EPYC, Intel Xeon).", "r²SCAN+rVV10 force constants by finite differences in VASP, 2 runs (98 to 100 atoms): 3,620 to 5,988 s each on 32 vCPUs (AMD EPYC).", "r²SCAN+rVV10 force constants by finite differences in VASP, 2 runs (2 to 4 atoms): 238 to 451 s each on 8 vCPUs (AMD EPYC)."]}